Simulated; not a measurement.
{"film": "amorphous InGaZnO₄", "gas": "H₂O", "method": "Plane-wave PAW DFT in VASP 6.6.1, at Γ, in fixed periodic cells with one neutral molecule or atom of the gas. The learned potential PET-MAD-S 1.6, with D3, proposed the sites and paths, and chose the optimiser's steps. Any structure here was then relaxed on r²SCAN+rVV10's own forces, with a cutoff of 400 eV and VASP's standard PAW datasets for most non-metals. Those settings also gave the vibrations, and leave multiple bonds such as N₂'s about 1% too long. Energies are single points at those structures, with more accurate datasets and a cutoff of 600 eV, in r²SCAN+rVV10, rev-vdW-DF2, PBE0-D3(BJ) and r²SCAN. The last lacks long-range dispersion, and any of them may prefer another site or path than the first's. Spin is assumed to be absent. Energies have no zero-point or thermal term, unless they say so.", "cells": "The film is modelled by 6 periodic cells, with no surface, which were chosen from 8 for a low energy and a wide gap. First the learned potential PET-MAD-S 1.6 quenched them from the melt at a median of about 60 K/ps, with springs to keep hot anions from pairing. r²SCAN, in an earlier build of our DFT code, then aged each by keeping whichever of over 100 local disturbances lowered it, and r²SCAN+rVV10 relaxed it to zero stress. This case tried 5 of them, with their atoms relaxed again in VASP.", "check_against_measurements": "This case has no verdict of its own. r²SCAN+rVV10's medians, with zero-point energy, were compared with measurements by marks that were set beforehand. For He, Ne, H₂, O₂, Ar and N₂ in plain, melt-quenched amorphous SiO₂ they're 0.07 eV from silica glass's heats of solution on average, and five bind too strongly. That passes the mark of 0.1 eV, but is 64% of their mean size, so it shows little more than that they're small. SiO₂ of ordinary density that was built by bond switching does the same.", "known_errors": "These are in r²SCAN+rVV10, with percentages of the values' mean size. A case's cells scatter by 0.12 eV (33%) on average, as a standard deviation, so a median of five is itself rough. In cells of 22 films, nearly all of light elements, eight k-points, relaxing at the final settings, or single points in a second code (our DFT code) each moved the value by at most 0.006 eV (under 2%) on average, as did eight copies of the cell with one molecule, in the learned potential. A harder search from another seed found a site more than 0.05 eV lower in 1 of 30 cells, by 0.38 eV (57% of that one).", "film_alone": {"atoms_in_a_cell": {"Ga": 15, "In": 15, "O": 60, "Zn": 15}, "density_g_per_cm3": 6.11, "median_gap_at_Γ_eV": {"r²SCAN+rVV10": 1.43, "rev-vdW-DF2": 0.98, "PBE0-D3(BJ)": 3.34, "r²SCAN": 1.48}}, "definitions": "A cell's energy of solution is that of moving one molecule or atom from the vacuum to the lowest site found in that cell, and is negative where it binds. The gas has to stay whole, with no new covalent bond, though it may bind to a metal's ion, and H₂O, NH₃, HF and H₂ to any cation. The potential relaxed it from dozens of starts in each cell, and r²SCAN+rVV10 from the lowest few of those. A real film also has rare sites that cells so small lack, which could hold the first of a gas more tightly. The gas's vibrations are harmonic, with the film held. One whose force constant is negative or under 0.05 eV/Å² is listed as soft, and is raised to that wherever it's used. The film's strain energy is that of its atoms as they stand, with the gas taken away, minus the relaxed film's. Two of the film's atoms count as bonded up to 0.33 Å beyond their covalent radii's sum, but not a metal to a metal, Si or Ge, nor two cations that only share an edge. A bond is listed as broken or made only if their distance also changes by more than 0.5 Å.", "cells_with_a_value": 5, "doubts": ["Some of these results are doubtful; see the notes after them."], "free_gas_in_r²SCAN+rVV10": {"bonds_Å": [0.964, 0.965], "wavenumbers_per_cm": [1610, 3790, 3910]}, "median_energy_of_solution_eV": {"r²SCAN+rVV10": -0.83, "rev-vdW-DF2": -0.5, "PBE0-D3(BJ)": -0.73, "r²SCAN": -0.56}, "methods_with_dispersion_agree": {"on_the_sign": true, "spread_eV": 0.33, "as_a_percent_of_r²SCAN+rVV10's": 40}, "r²SCAN+rVV10's_median_with_the_gas's_zero-point_energy_eV": -0.73, "by_cell": {"cell 1": {"energy_above_the_free_gas_eV": {"rev-vdW-DF2": -0.1, "PBE0-D3(BJ)": -0.31, "r²SCAN": -0.14}, "r²SCAN+rVV10": {"zero-point_energy_above_the_free_gas's_eV": 0.12, "gas's_wavenumbers_per_cm": [240, 410, 500, 890, 980, 1130, 1500, 2630, 2920], "gas's_bonds_Å": [1.004, 1.019], "nearest_contacts_Å": "H···O 1.46, H···O 1.49, O···In 2.10, H···Ga 2.32, H···O 2.35, H···Ga 2.47", "gas's_Bader_charge": -0.03, "from_its_centre_to_the_untouched_film's_nearest_atom_Å": 2.01, "film's_largest_move_Å": "O 0.27", "film's_strain_energy_eV": 0.51, "film's_bonds_changed": "none", "gas's_atoms_from_its_centre_Å": "O 0.02 0.06 0.00; H -0.96 -0.17 -0.03; H 0.65 -0.74 0.10", "film's_atoms_within_4_Å_of_that_centre": "In 0.53 1.51 1.42; O 1.74 -1.66 -0.19; O -2.42 -0.16 0.25; O 1.77 1.86 -0.60; O -1.13 -1.89 -1.62; Ga 0.68 -2.37 -1.54; O -0.85 1.62 -2.34; O 1.94 0.16 2.26; O -1.42 0.86 2.49; In 2.69 0.03 -1.35; O -1.07 2.74 0.76; Ga -2.15 -0.82 2.04; O 1.26 -0.82 -2.78; Ga -2.61 1.72 0.88; Zn -0.55 -0.13 -3.20; Ga 0.69 2.52 -2.01; O -0.86 -1.95 2.61; Ga -2.90 -0.96 -1.45; In 3.04 -1.48 1.55; In 0.07 -3.41 1.52"}}, "cell 2": {"energy_above_the_free_gas_eV": {"r²SCAN+rVV10": -0.46, "rev-vdW-DF2": -0.19, "PBE0-D3(BJ)": -0.26, "r²SCAN": -0.16}, "r²SCAN+rVV10": {"zero-point_energy_above_the_free_gas's_eV": 0.09, "gas's_wavenumbers_per_cm": [310, 340, 470, 900, 1010, 1240, 1540, 1880, 3120], "gas's_bonds_Å": [0.998, 1.082], "nearest_contacts_Å": "H···O 1.31, H···O 1.65, O···Ga 2.20, H···Ga 2.41, H···In 2.47, H···Zn 2.48", "gas's_Bader_charge": -0.06, "from_its_centre_to_the_untouched_film's_nearest_atom_Å": 2.05, "film's_largest_move_Å": "O 0.58", "film's_strain_energy_eV": 0.79, "film's_bonds_changed": {"made": {"Zn–O": 1}}, "gas's_atoms_from_its_centre_Å": "O 0.04 -0.05 -0.05; H 0.34 0.53 0.71; H -1.01 0.22 0.02", "film's_atoms_within_4_Å_of_that_centre": "Ga 0.51 0.67 -2.08; O -2.28 0.47 0.18; In -0.23 -2.40 0.89; O 0.84 1.37 2.04; O 1.23 2.04 -1.07; O 1.71 -1.59 1.38; Ga 2.29 -1.35 -0.60; O -1.12 -0.18 -2.50; O 0.80 -2.51 -0.91; O -1.08 -1.17 2.39; O 1.84 -0.59 -2.30; O -2.25 -2.00 -0.23; Zn 0.82 -0.51 2.91; In 2.47 1.78 0.85; Ga -2.79 -0.19 -1.54; Ga -2.71 -1.08 1.38; O 3.35 0.09 0.03; Zn -0.17 3.37 -0.78; Zn 0.15 -2.44 -2.69; In -3.00 2.00 1.43; O -1.69 3.55 0.39"}}, "cell 3": {"energy_above_the_free_gas_eV": {"r²SCAN+rVV10": -1.22, "rev-vdW-DF2": -1.0, "PBE0-D3(BJ)": -1.08, "r²SCAN": -0.94}, "r²SCAN+rVV10": {"zero-point_energy_above_the_free_gas's_eV": 0.1, "gas's_wavenumbers_per_cm": [150, 350, 430, 790, 950, 1120, 1680, 2330, 3140], "gas's_bonds_Å": [0.995, 1.041], "nearest_contacts_Å": "H···O 1.48, H···O 1.61, O···Zn 2.01, H···Zn 2.36, H···Ga 2.42, H···O 2.64", "gas's_Bader_charge": -0.03, "from_its_centre_to_the_untouched_film's_nearest_atom_Å": 2.33, "film's_largest_move_Å": "O 0.41", "film's_strain_energy_eV": 0.63, "film's_bonds_changed": {"broken": {"Ga–O": 1}}, "gas's_atoms_from_its_centre_Å": "O 0.00 -0.06 -0.04; H -0.71 0.22 0.60; H 0.67 0.74 -0.04", "film's_atoms_within_4_Å_of_that_centre": "Zn -0.41 -1.04 -1.74; O 1.46 1.99 -0.04; O -1.90 0.24 1.68; O 1.20 -0.01 -2.54; O -1.06 -2.10 1.82; Ga -2.58 -1.32 0.72; O 3.00 -0.49 -0.22; Zn 1.39 1.86 -1.99; O -2.14 -1.94 -1.03; O 0.14 -2.93 -0.89; Ga 0.15 -3.20 0.94; O 0.50 1.11 3.17; O -1.92 1.03 -2.63; In 0.78 2.78 1.83; In -0.73 -0.58 3.34; Ga 2.70 -0.93 -1.99; O -0.87 3.33 0.63; Ga 2.98 -1.62 1.22; Zn 3.26 1.63 0.57; O -3.82 -0.09 -0.12; O 2.55 -0.73 2.77; O 1.98 -3.17 1.29; Ga -3.14 1.54 1.85"}}, "cell 4": {"energy_above_the_free_gas_eV": {"r²SCAN+rVV10": -0.83, "rev-vdW-DF2": -0.5, "PBE0-D3(BJ)": -0.73, "r²SCAN": -0.56}, "r²SCAN+rVV10": {"zero-point_energy_above_the_free_gas's_eV": 0.1, "gas's_wavenumbers_per_cm": [170, 310, 500, 890, 970, 1010, 1670, 2660, 2790], "gas's_bonds_Å": [1.014, 1.017], "nearest_contacts_Å": "H···O 1.45, H···O 1.58, O···In 2.14, H···Ga 2.49, H···O 2.52, H···Ga 2.53", "gas's_Bader_charge": -0.02, "from_its_centre_to_the_untouched_film's_nearest_atom_Å": 2.09, "film's_largest_move_Å": "O 0.45", "film's_strain_energy_eV": 0.61, "film's_bonds_changed": "none", "gas's_atoms_from_its_centre_Å": "O -0.06 0.00 -0.02; H 0.77 0.09 -0.60; H 0.25 -0.16 0.93", "film's_atoms_within_4_Å_of_that_centre": "In -2.05 -0.77 -0.26; O 2.02 0.35 -1.27; O 0.72 -0.35 2.43; O -2.11 0.42 1.60; O 1.27 -2.65 -0.18; Zn 2.59 -1.26 0.66; O -1.40 -2.37 1.23; Zn -0.18 -2.73 -1.42; Ga 1.79 2.18 -1.49; O 0.07 2.81 -1.55; Ga -1.27 1.84 2.35; O 0.37 2.58 1.94; O -1.70 -1.77 -2.18; O 0.00 0.25 -3.28; O -2.93 0.87 -1.31; Ga 1.69 -0.49 -2.89; In -1.12 -0.94 3.10; Zn 1.90 1.37 2.69; Ga -0.70 1.92 -2.96; O 3.35 0.15 1.79; O 0.92 -2.16 -3.03; In 0.42 -3.60 1.56"}}, "cell 5": {"energy_above_the_free_gas_eV": {"r²SCAN+rVV10": -0.94, "rev-vdW-DF2": -0.62, "PBE0-D3(BJ)": -0.82, "r²SCAN": -0.66}, "r²SCAN+rVV10": {"zero-point_energy_above_the_free_gas's_eV": 0.12, "gas's_wavenumbers_per_cm": [250, 290, 400, 670, 1030, 1070, 1560, 2800, 3250], "gas's_bonds_Å": [0.993, 1.014], "nearest_contacts_Å": "H···O 1.62, H···O 1.82, O···Zn 2.01, H···O 2.05, H···Zn 2.48, H···In 2.54", "gas's_Bader_charge": 0.0, "from_its_centre_to_the_untouched_film's_nearest_atom_Å": 2.07, "film's_largest_move_Å": "O 0.34", "film's_strain_energy_eV": 0.46, "film's_bonds_changed": "none", "gas's_atoms_from_its_centre_Å": "O -0.04 0.05 -0.03; H 0.33 0.06 0.92; H 0.26 -0.80 -0.44", "film's_atoms_within_4_Å_of_that_centre": "Zn 0.83 1.47 -1.16; O 0.28 -2.32 0.94; O 0.66 -0.02 2.50; In -1.73 -1.79 0.78; O 0.27 -1.92 -1.89; O -2.77 -0.31 -0.24; O 2.11 1.96 0.37; O -0.91 1.07 -2.65; O -0.84 2.90 -0.37; O 2.97 -0.67 -0.27; In -2.41 1.61 -1.31; Ga -0.25 -0.63 -3.12; Zn 2.23 -1.40 -1.84; Ga 1.28 -1.75 2.43; O 1.60 0.36 -2.83; In 1.63 1.88 2.46; O -2.36 -0.67 2.55; Zn -0.95 0.35 3.56; O -0.43 2.34 2.99; Ga 3.71 0.82 0.54; In -1.74 3.14 1.59; Ga 1.13 -3.78 0.32"}}}, "notes_on_the_results": {"doubts": ["The gas broke up or bonded to the film in 452 of the learned potential's 872 relaxations to a site. Those runs are left out. Many starts force it into tight places, so that share isn't a likelihood. Such a reaction could hold it more tightly, or carry it through in another form."]}, "run_times": ["r²SCAN+rVV10 relaxation and vibrations of the free gas, in VASP (3 atoms): 507 s on 16 vCPUs (Intel Xeon).", "single points in r²SCAN+rVV10, then rev-vdW-DF2, then r²SCAN, then PBE0-D3(BJ), in VASP, 12 runs (3 to 108 atoms): 158 to 16,922 s each on 16 vCPUs (AMD EPYC).", "r²SCAN+rVV10 relaxation of the film alone, in VASP, 9 runs (105 atoms): 602 to 3,823 s each on 16 vCPUs (AMD EPYC, Intel Xeon).", "the search for sites and paths with the learned potential PET-MAD-S 1.6, 5 runs (108 atoms): 1,680 to 7,702 s each on 16 vCPUs (AMD EPYC, Intel Xeon).", "r²SCAN+rVV10 relaxation of the gas at a site, in VASP, 10 runs (108 atoms): 537 to 1,866 s each on 16 vCPUs (AMD EPYC, Intel Xeon).", "r²SCAN+rVV10 search for the saddle at a top, in VASP, 18 runs (108 atoms): 1,144 to 9,397 s each on 16 vCPUs (AMD EPYC, Intel Xeon).", "single points in r²SCAN+rVV10, in VASP, 6 runs (105 atoms): 1,656 to 2,959 s each on 16 vCPUs (AMD EPYC, Intel Xeon).", "r²SCAN+rVV10 vibrations of the gas in the held film, in VASP, 6 runs (108 atoms): 2,890 to 11,877 s each on 16 vCPUs (AMD EPYC, Intel Xeon).", "r²SCAN+rVV10 relaxations from both sides of the highest top, in VASP (108 atoms): 3,304 s on 16 vCPUs (Intel Xeon)."]}